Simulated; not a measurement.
{"formula": "SrCO3", "space_group": "P2_1/m", "property": "refractive index and optical absorption", "method": {"name": "r²SCAN by independent particles, moved to HSE06's gap, without excitons, local fields, phonons or spin–orbit coupling", "program": "dft", "known_error": "In our tests on 54 crystals with direct gaps over 1.2 eV, it missed the refractive index measured below the gap by 3% on average, while Abbe numbers were about a quarter too high, and absorption near the edge was often only half the measured."}, "notes": ["Local fields, which are strong in a molecule or a molecular ion, would lower the index most along its bonds, and can halve the birefringence, though they hardly changed a carbonate's.", "The onsets share the error of HSE06's gap. In our tests on 19 crystals other than halides to which it gave over 6 eV, HSE06 missed the measured gap, mostly an edge of absorption, by 0.65 eV on average, and was usually too narrow.", "Coordinates of k are in the reciprocal axes of the conventional cell.", "The remaining notes are on the crystal's structure and ground state.", "The gap in r²SCAN is typically 20 to 30% too narrow, by our tests."], "structure": {"cell": {"a": 4.299, "b": 5.08, "c": 6.417, "beta": 108.21}, "sites": [["Sr", "2e", 0.1082, 0.25, 0.2723], ["C", "2e", 0.5013, 0.25, 0.746], ["O", "2e", 0.8028, 0.25, 0.8682], ["O", "4f", 0.3553, 0.0307, 0.6785]], "relaxed_in": "r²SCAN", "starting_structure": "a calculated one from the Alexandria database"}, "values": {"refractive_index_at_long_wavelengths": 1.62, "electronic_permittivity": 2.63, "refractive_index_at_589_nm": 1.63, "refractive_index_at_589_nm_by_polarisation": {"at 21° from c": 1.51, "along b": 1.69, "at 39° from a": 1.7}, "birefringence_at_long_wavelengths": 0.174, "birefringence_at_589_nm": 0.182, "abbe_number": 69, "onset_of_direct_absorption_at_1_per_μm_eV": 7.52, "onset_above_band_gap_eV": 1.0, "onset_of_direct_absorption_at_10_per_μm_eV": 8.22, "direct_absorption_at_589_nm_per_μm": 0, "efficiency_of_an_ideal_solar_cell_0.5_μm_thick_by_direct_absorption_percent": 0.0}, "measured": ["Measured on SrCO3 (Pnma): refractive index 1.61 (at 589 nm).", "Measured on SrCO3 (aragonite type, Pnma): refractive index 1.62 (average over the principal directions).", "Measured on SrCO3 (strontianite, Pnma): size of the birefringence 0.15 (single crystal, at 589 nm)."], "ground_state": {"method": "r²SCAN", "program": "dft", "energy_above_hull_meV_per_atom": 18, "magnetic_order": "none"}, "notes_on_the_results": {"notes": ["Every transition is moved up by 1.29 eV, which makes the least direct gap 6.68 eV, as in HSE06. The band gap in HSE06 is 6.52 eV, and without phonons nothing is absorbed between the two.", "The transition across r²SCAN's least direct gap, at a point near k = (0.32, 0, −0.45), is weak: its Kane energy 2|p|²/m is 0.02 eV, as a mean over polarisations. The first transition at that point whose mean Kane energy is 1 eV or more lies 1.90 eV higher.", "Direct absorption that is under 1 per μm, but can still matter in a thick piece, begins at the least direct gap of 6.68 eV.", "Some polarisation reaches 1 per μm at 7.38 eV, and at 8.17 eV all of them do, a spread of 0.79 eV. The first polarisation lies along b and the last at 16° from c, 90° apart.", "Up to 14 eV, the mean ε₂, smoothed by 0.1 eV, has peaks of 4.3 at 9.0 eV, 2.2 at 12.1 eV and 1.9 at 12.8 eV.", "The remaining notes are on the crystal's structure and ground state.", "The crystal lies 18 meV per atom above another structure of this formula, a measured one (COD 9008198) in space group Pnma."]}, "run_times": {"this_property": ["HSE06 single point with band energies (10 atoms, 40 k-points, bands at 4 k-points): 8 s on 16 vCPUs (AMD EPYC).", "r²SCAN single point with independent-particle optics (10 atoms, 150 k-points, 75-point k-mesh for the optics, 72 bands, k·p interpolation between the k-points): 32 s on 4 vCPUs (AMD EPYC).", "r²SCAN single point with independent-particle optics (10 atoms, 150 k-points, 1 k-point for the optics, 30 empty bands): 14 s on 4 vCPUs (AMD EPYC).", "Together these used 5.2 vCPU-minutes."]}}